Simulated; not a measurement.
{"formula": "Rb2AgTaS4", "space_group": "Fddd", "property": "Bader charges", "method": {"name": "r²SCAN+rVV10, with Bader's analysis of the density", "program": "our DFT code", "known_error": "In our tests on over 100 crystals, our DFT code's and VASP's mean charges of an element differed by 0.01 e in the median, and by about 0.3 e at most, in perchlorates, where our DFT code's match a calculation with all the electrons."}, "notes": ["A Bader charge is not an oxidation state: in a salt it's usually smaller, and in an alloy it also counts how the atoms share the space.", "Our own script averages the atoms' charges, and gives any maximum of the density on a bond between two like atoms of a non-metal or metalloid to those atoms.", "The values leave out spin–orbit coupling.", "The remaining notes are on the crystal's structure and ground state.", "r²SCAN+rVV10 puts Cu's and Ag's filled d levels too high, so such a compound's gap is typically 0.6 to 1.1 eV too narrow, and can close."], "structure": {"origin_choice": 2, "cell": {"a": 5.923, "b": 13.451, "c": 23.282}, "sites": [["Rb", "16g", 0.125, 0.125, 0.4443], ["Ag", "8a", 0.125, 0.125, 0.125], ["Ta", "8b", 0.125, 0.125, 0.625], ["S", "32h", 0.09, 0.274, 0.9322]], "relaxed_in": "r²SCAN+rVV10", "starting_structure": "a measured one from the Crystallography Open Database"}, "values": {"mean_charges_e": {"Rb": 0.84, "Ag": 0.32, "Ta": 2.0, "S": -1.0}, "mean_basin_volumes_Å3": {"Rb": 28.7, "Ag": 22.1, "Ta": 14.1, "S": 34.5}}, "ground_state": {"method": "r²SCAN+rVV10", "program": "our DFT code", "energy_above_hull_meV_per_atom": 0, "magnetic_order": "none"}, "run_times": {"this_property": ["Our DFT code, r²SCAN+rVV10 single point with Bader charges (16 atoms, 120 k-points): 17 s on 16 vCPUs (AMD EPYC)."]}}